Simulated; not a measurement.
{"series": "Permittivity and gap: perovskite NaTaO₃, as a (hkl) film at 0% biaxial strain", "what_changes": "the film's plane", "about": "These values are gathered from the members' own records, and the series may have further members that aren't given here. A pair of members is compared in the methods that have both. The methods disagree on it if two put it in opposite orders, each by more than any stated margin, and it's otherwise too close to tell if one is within that margin. Signs are counted likewise. A percentage is null where the mean size is within the margin. Agreement between methods doesn't show that they're right.", "quantities": [{"quantity": "1000 over the static permittivity normal to the film", "methods_and_checks": ["DFT in VASP at 0 K, in small ordered cells, from structures that the learned potential PET-MAD proposed. Each functional has its own relaxations. A ferroelectric cell's permittivity is that of one frozen domain. So a dopant or strain that makes it more polar can lower it here, and yet raise it at room temperature, by bringing the Curie point nearer. No such permittivity has a check against measurements. Of the checks against measurements that bear on such cells, r²SCAN+rVV10 passed 2 and missed 3, as the members' records say. "], "members": [{"note": "Its own record lists a doubt.", "r²SCAN+rVV10": 9.0}]}, {"quantity": "1000 over the mean static permittivity", "methods_and_checks": ["DFT in VASP at 0 K, in small ordered cells, from structures that the learned potential PET-MAD proposed. Each functional has its own relaxations. A ferroelectric cell's permittivity is that of one frozen domain. So a dopant or strain that makes it more polar can lower it here, and yet raise it at room temperature, by bringing the Curie point nearer. No such permittivity has a check against measurements. Of the checks against measurements that bear on such cells, r²SCAN+rVV10 passed 2 and missed 3, as the members' records say. "], "members": [{"note": "Its own record lists a doubt."}]}, {"quantity": "the permittivity between fields of ±1 MV/cm normal to the film", "methods_and_checks": ["DFT in VASP at 0 K, in small ordered cells, from structures that the learned potential PET-MAD proposed. Each functional has its own relaxations. Of the checks against measurements that bear on such cells, r²SCAN+rVV10 passed none and missed 1, as the members' records say."], "members": [{"note": "Its own record lists a doubt."}]}, {"quantity": "the gap, in eV", "methods_and_checks": ["DFT in VASP at 0 K, in small ordered cells, from structures that the learned potential PET-MAD proposed. Each functional has its own relaxations, but for the hybrids and any G₀W₀, which are on the r²SCAN+rVV10 structures. Of the checks against measurements that bear on such cells, HSE06 passed 1 and missed none, as the members' records say."], "members": [{"r²SCAN+rVV10": 3.3, "PBEsol": 2.68, "LDA": 2.81, "HSE06": 4.29, "dielectric-dependent hybrid": 4.52}, {"r²SCAN+rVV10": 3.27, "PBEsol": 2.66, "LDA": 2.78, "HSE06": 4.26, "dielectric-dependent hybrid": 4.49}, {"note": "Its own record lists a doubt.", "r²SCAN+rVV10": 3.27, "PBEsol": 2.66, "LDA": 2.77, "HSE06": 4.26, "dielectric-dependent hybrid": 4.48}]}]}